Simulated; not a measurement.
{"material": "amorphous Ti₂₉W₂₇Nb₂₄La₂₀ oxide", "family": "optical oxide films and glasses", "design": {"base": "La", "second": "W", "second_percent": 27, "third": "Nb", "third_percent": 24, "fourth": "Ti", "fourth_percent": 29}, "nominal_atomic_percent": {"La": 6.08, "Nb": 7.29, "O": 69.6, "Ti": 8.81, "W": 8.21}, "method": "One cell of this glass, which learned potentials quenched from the melt and DFT then relaxed. One cell's values scatter about the glass's. Springs kept the hot anions from pairing. So fast a quench leaves more disorder than a real glass has, and the composition may really crystallise or unmix. VASP then calculated the cells in r²SCAN+rVV10 at one k-point, without spin. A cell counts as relaxed if no force is over 0.15 eV/Å. A learned potential proposes how the ions follow a strain or a field, and directions in which it slides are pinned. That can leave one cell's modulus a fifth too high. The moduli are Voigt's averages, an upper bound. Neighbours are counted within 1.32 times the cation's usual distance to its three nearest anions, and their means are over the cations. The mean bond length averages each kind of bond's median. The formation energy is from the elements' crystals and molecules, whose runs had their own cutoff and k-meshes, with no correction. The electrons' responses are plain r²SCAN's. The spectrum is of independent electrons on a finer mesh, with the empty bands raised by HSE06's shift. Tauc's line is fitted where α is 30,000 to 200,000 per cm, and no gap is given where it ends well below the cells' lowest transitions. The index is at 633 nm, from ε∞ in a finite field, with that spectrum's dispersion.", "check_against_measurements": {"summary": "Against measurements on dense films and bulk glasses of oxides and oxynitrides, this method's mean error, and its root-mean-square error in a change, were: density 1% low and 5% (45 cases); Young's modulus 18% low and 21% (29 cases); index 1% high and 3% (34 cases); dielectric constant κ 3% low and 37% (76 cases); Tauc gap 13% low and 23% (31 cases, and 1 with no value). Over amorphous materials of all sorts, they were 1% high and 2% for 50 bond lengths, and 1% high and 13% for 53 coordination numbers. No formation energy or thermal conductivity was compared.", "properties": {"density": {"bar": "met", "least_change_taken_as_resolved": "12%"}, "Young's modulus": {"bar": "missed, with an error in a change of 21% (23% among films), against a bar of 11% and 64% for predicting no change", "least_change_taken_as_resolved": "26%"}, "refractive index": {"bar": "missed, with an error in a change of 4.1% among films, against a bar of 3.5% and 19% for predicting no change", "least_change_taken_as_resolved": "7%"}, "dielectric constant κ": {"bar": "missed, with an error in a change of 37% (45% among films), against a bar of 15% and 90% for predicting no change", "least_change_taken_as_resolved": "57%"}, "Tauc gap": {"bar": "missed, with an error in a change of 23%, against a bar of 9% and 39% for predicting no change", "least_change_taken_as_resolved": "26%"}, "mean bond length": {"bar": "missed, with an error in a change of 2.7% among films, against a bar of 2% and 22% for predicting no change", "least_change_taken_as_resolved": "4%"}, "mean coordination number": {"bar": "missed, with an error in a change of 13% (15% among films), against a bar of 10% and 69% for predicting no change", "least_change_taken_as_resolved": "17%"}}}, "atoms_in_the_cell": {"La": 6, "Nb": 8, "O": 71, "Ti": 9, "W": 8}, "density_g_per_cm3": 5.426, "youngs_modulus_gpa": 69.446, "mean_coordination": 5.677, "mean_bond_length_angstrom": 2.058, "formation_energy_ev_per_atom": -2.973, "bulk_modulus_gpa": 64.379, "shear_modulus_gpa": 26.301, "failures": [], "structure_from_the_learned_potential": {"cubic_cell_side_angstrom": 11.222, "positions_angstrom": {"La": [[2.09, 9.896, 5.512], [4.852, 5.262, 10.74], [0.448, 0.912, 2.783], [7.576, 7.862, 9.676], [7.404, 6.195, 4.416], [0.902, 4.955, 3.95]], "Nb": [[3.607, 10.385, 1.817], [9.77, 5.806, 6.903], [9.785, 5.396, 0.797], [5.754, 1.284, 0.194], [3.66, 7.623, 8.224], [8.086, 3.2, 2.179], [10.339, 11.18, 9.85], [10.508, 8.417, 4.167]], "O": [[6.093, 3.923, 6.182], [6.568, 10.185, 8.195], [0.339, 2.237, 7.263], [7.673, 8.779, 0.916], [4.097, 9.341, 6.886], [5.05, 4.105, 2.062], [5.792, 7.025, 2.697], [9.589, 6.663, 5.206], [10.154, 0.55, 5.574], [9.307, 6.83, 11.085], [3.306, 6.619, 9.663], [3.067, 3.464, 6.496], [10.532, 11.019, 0.644], [8.962, 0.332, 8.205], [8.56, 2.673, 6.112], [7.782, 5.693, 6.847], [11.221, 5.468, 1.918], [3.89, 8.526, 1.982], [5.532, 7.776, 8.276], [5.704, 7.455, 11.192], [10.745, 9.974, 8.277], [2.37, 10.626, 0.51], [0.199, 10.015, 3.761], [6.321, 7.876, 5.725], [2.599, 3.215, 3.248], [6.192, 9.623, 3.034], [7.397, 0.938, 4.372], [7.041, 0.61, 10.245], [9.452, 7.583, 8.059], [4.194, 1.324, 1.729], [8.53, 3.812, 0.21], [5.502, 2.923, 10.801], [3.459, 6.295, 6.903], [0.403, 7.939, 9.913], [8.496, 5.21, 2.245], [2.613, 4.433, 0.191], [9.112, 9.767, 10.419], [8.523, 8.568, 3.909], [10.938, 4.306, 10.641], [4.676, 5.631, 4.711], [2.049, 0.979, 5.639], [10.298, 8.465, 1.95], [1.95, 2.741, 9.292], [0.323, 6.391, 7.474], [4.106, 0.829, 10.283], [7.573, 2.782, 8.796], [5.311, 10.384, 0.798], [10.587, 4.401, 5.905], [9.607, 2.355, 2.375], [0.158, 2.641, 4.29], [0.69, 7.278, 4.144], [9.425, 4.549, 8.439], [5.065, 4.609, 8.299], [5.106, 2.332, 4.363], [10.788, 9.035, 6.028], [2.725, 10.93, 3.329], [5.723, 10.492, 5.294], [6.864, 1.828, 1.667], [1.176, 2.125, 0.788], [1.813, 8.522, 7.609], [3.439, 8.144, 4.56], [3.453, 9.362, 9.558], [2.822, 6.024, 2.724], [0.973, 0.059, 9.831], [8.034, 9.958, 6.062], [7.062, 5.493, 9.571], [7.42, 3.625, 3.924], [8.654, 10.745, 2.468], [2.79, 0.358, 8.028], [10.077, 1.813, 9.964], [6.331, 1.384, 6.894]], "Ti": [[6.959, 4.524, 8.088], [2.125, 1.939, 7.077], [9.106, 3.337, 9.715], [10.496, 2.461, 5.828], [9.64, 10.469, 6.645], [4.34, 4.702, 6.581], [7.457, 10.158, 4.056], [7.229, 0.735, 8.42], [5.833, 8.547, 1.372]], "W": [[4.251, 2.769, 2.868], [6.946, 2.32, 5.413], [5.888, 9.35, 6.619], [1.342, 3.401, 10.803], [0.103, 8.09, 8.248], [2.813, 10.967, 9.738], [4.102, 6.895, 3.524], [9.274, 9.673, 1.185]]}}, "structure_relaxed_by_dft": {"cubic_cell_side_angstrom": 11.219, "positions_angstrom": {"La": [[2.128, 9.925, 5.513], [4.833, 5.259, 10.744], [0.374, 0.91, 2.839], [7.585, 7.834, 9.68], [7.426, 6.182, 4.407], [0.93, 4.947, 4.028]], "Nb": [[3.592, 10.391, 1.798], [9.786, 5.789, 6.93], [9.79, 5.404, 0.851], [5.757, 1.284, 0.177], [3.656, 7.647, 8.203], [8.046, 3.207, 2.175], [10.322, 11.198, 9.847], [10.528, 8.395, 4.169]], "O": [[6.037, 3.893, 6.182], [6.596, 10.186, 8.201], [0.298, 2.16, 7.285], [7.671, 8.797, 0.9], [4.106, 9.362, 6.886], [5.072, 4.108, 2.071], [5.81, 7.029, 2.688], [9.624, 6.598, 5.187], [10.151, 0.552, 5.515], [9.311, 6.824, 11.104], [3.315, 6.652, 9.65], [2.973, 3.517, 6.461], [10.539, 11.006, 0.642], [8.979, 0.365, 8.17], [8.547, 2.69, 6.106], [7.809, 5.612, 6.849], [11.204, 5.458, 1.999], [3.901, 8.53, 1.995], [5.544, 7.787, 8.236], [5.716, 7.445, 11.191], [10.717, 9.966, 8.271], [2.379, 10.617, 0.459], [0.212, 9.995, 3.776], [6.35, 7.874, 5.711], [2.616, 3.225, 3.277], [6.221, 9.634, 3.017], [7.428, 0.919, 4.381], [7.074, 0.632, 10.24], [9.454, 7.548, 8.05], [4.164, 1.337, 1.686], [8.499, 3.841, 0.239], [5.526, 2.929, 10.767], [3.422, 6.321, 6.873], [0.418, 7.909, 9.897], [8.459, 5.219, 2.273], [2.633, 4.403, 0.206], [9.13, 9.747, 10.397], [8.534, 8.539, 3.937], [10.928, 4.285, 10.724], [4.669, 5.629, 4.712], [1.996, 1.026, 5.596], [10.304, 8.425, 1.96], [1.917, 2.712, 9.311], [0.356, 6.413, 7.435], [4.127, 0.835, 10.233], [7.575, 2.804, 8.757], [5.305, 10.392, 0.794], [10.651, 4.37, 5.974], [9.572, 2.366, 2.367], [0.113, 2.677, 4.279], [0.726, 7.281, 4.175], [9.556, 4.543, 8.474], [5.005, 4.632, 8.281], [5.113, 2.273, 4.349], [10.78, 9.033, 6.038], [2.722, 10.943, 3.308], [5.738, 10.486, 5.288], [6.821, 1.822, 1.683], [1.182, 2.098, 0.838], [1.821, 8.554, 7.607], [3.443, 8.157, 4.565], [3.464, 9.384, 9.515], [2.829, 6.036, 2.723], [0.952, 0.089, 9.796], [8.053, 9.938, 6.074], [7.074, 5.455, 9.547], [7.39, 3.623, 3.936], [8.707, 10.715, 2.488], [2.757, 0.366, 7.98], [10.001, 1.823, 10.007], [6.327, 1.371, 6.884]], "Ti": [[6.877, 4.495, 8.06], [2.085, 1.946, 7.061], [9.074, 3.377, 9.728], [10.469, 2.463, 5.834], [9.654, 10.484, 6.63], [4.282, 4.723, 6.547], [7.477, 10.144, 4.067], [7.235, 0.744, 8.403], [5.841, 8.55, 1.373]], "W": [[4.256, 2.761, 2.858], [6.926, 2.319, 5.394], [5.908, 9.344, 6.625], [1.335, 3.374, 10.84], [0.109, 8.098, 8.229], [2.805, 10.987, 9.711], [4.113, 6.913, 3.519], [9.296, 9.649, 1.176]]}}, "run_times": ["melt and quench on the learned potential PET-MAD-S 1.6 (with VASP's single points, to correct its pressure), 6 runs (100 to 102 atoms): 7,732 to 8,349 s each on 4 vCPUs (AMD EPYC).", "r²SCAN+rVV10 relaxation in VASP, 6 runs (100 to 102 atoms): 1,163 to 3,963 s each on 16 vCPUs (AMD EPYC).", "r²SCAN response to a field in VASP, 4 runs (100 to 102 atoms): 2,377 to 7,745 s each on 16 vCPUs (AMD EPYC, Intel Xeon).", "r²SCAN+rVV10 force constants in VASP, 4 runs (100 to 102 atoms): 805 to 1,276 s each on 16 vCPUs (AMD EPYC, Intel Xeon).", "r²SCAN+rVV10 elastic constants in VASP, 6 runs (100 to 102 atoms): 1,255 to 8,012 s each on 16 vCPUs (AMD EPYC, Intel Xeon).", "HSE06 levels in VASP, 4 runs (100 to 102 atoms): 453 to 615 s each on 16 vCPUs (AMD EPYC).", "r²SCAN optical spectrum in VASP, 4 runs (100 to 102 atoms): 1,303 to 3,358 s each on 16 vCPUs (AMD EPYC).", "a step, with no result, 2 runs: 5,804 to 8,405 s each on 16 vCPUs (AMD EPYC, Intel Xeon)."]}